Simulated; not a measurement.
{"formula": "ZnNiSnO4", "space_group": "Imma", "property": "lattice thermal conductivity", "of": {"temperature_K": 300}, "method": {"name": "the phonons' Boltzmann equation with three-phonon, four-phonon and isotope scattering but none by spins, and wave-like tunnelling between branches, on forces from r²SCAN+U", "program": "The DFT code, phono3py 4.13 and FourPhonon 1.3, with our own scripts for the force constants", "known_error": "In our test of r²SCAN near 300 K on 44 crystals that are bonded in three dimensions, it lay typically 13% above single crystals' measured values and 50% above polycrystals', and one in ten was off by a factor of 2. None of those was a metal or a magnet, or held hydrogen."}, "notes": ["The conductivity is a mean over directions, for the perfect lattice as it is at 0 K, whether or not that survives to this temperature.", "The force constants were fitted to the forces in 50 randomly displaced supercells, with Born charges found by perturbation theory with PBEsol+U, on the crystal as relaxed in that, with a U of 6.2 eV on Ni.", "The forces are those of the antiferromagnetic state that was calculated, at 0 K. Heat that the spins carry is left out, and so is their scattering of phonons. That scattering would lower the lattice's part, above all where the spins are disordered. In our test at 300 K, MnF₂, MnO and MnTe, and NiO and Fe₂O₃ with a U, came out at 0.7 to 1.4 times their measured conductivities, but Cr₂O₃ at 3.4 times.", "The strongest bonds set the cubic forces' share, which says little of a loosely held atom.", "The carriers' medians are weighted by the heat that each mode carries, and that of the free path needn't be the product of the other two. These medians follow whichever modes still carry the heat, so more scattering can raise them.", "Branches are counted from the lowest at each wavevector.", "The phonons' mesh has 630 wavevectors, and a listed mode's share of the heat is that of all its equivalent wavevectors together. The modes nearest Γ also stand for the longer waves that the mesh misses, so their shares, and those of the lowest frequencies, depend on the mesh.", "Tunnelling between branches is in the conductivity, and is left out of the shares of the heat and of the medians.", "The crystal is taken as perfectly ordered, and any mixing of its elements on one kind of site, as in a solid solution, would usually lower the conductivity, and greatly if their masses differ widely.", "The heat capacity and the diffusivity too are the vibrations' alone.", "Wavevectors q are in the reciprocal axes of the conventional cell.", "The values leave out spin–orbit coupling.", "The remaining notes are on the crystal's structure and ground state.", "In our tests on oxides of divalent Mn or Ni, the gap in r²SCAN with a U was mostly too narrow, by up to 1.8 eV.", "r²SCAN+U can choose the wrong magnetic order, or give one to a crystal that really has none."], "values": {"conductivity_W_per_m_K": 25, "conductivity_by_axis_W_per_m_K": {"a": 22, "b": 28, "c": 23}, "isotopically_pure_conductivity_W_per_m_K": 25, "conductivity_in_100_nm_grains_W_per_m_K": 9.5, "conductivity_by_axis_within_one_100_nm_grain_W_per_m_K": {"a": 8.2, "b": 12, "c": 8.5}, "frequency_below_which_heat_is_carried_in_100_nm_grains_cm-1": {"50%": 89, "90%": 225}, "percent_of_heat_by_the_lowest_three_branches_in_100_nm_grains": 69, "lattice_thermal_diffusivity_mm2_per_s": 8.7, "isochoric_heat_capacity_MJ_per_m3_K": 2.81, "heat_carriers": {"median_free_path_nm": 220, "median_speed_km_per_s": 3.4, "median_lifetime_ps": 50, "percent_of_heat_capacity_that_carries_half_the_heat": 0.48}, "frequency_below_which_heat_is_carried_cm-1": {"50%": 62, "90%": 129}, "percent_of_heat_by_frequency_cm-1": {"0 to 40": 30, "40 to 60": 18, "60 to 80": 18, "80 to 100": 15, "100 to 120": 7, "120 to 140": 2, "140 to 160": 1, "160 to 180": 2, "180 to 200": 1, "over 200": 5}, "percent_of_heat_by_branch": {"1": 28, "2": 36, "3": 23, "4": 3, "5": 1, "6": 1, "7 to 42": 8}, "modes_that_carry_the_most_heat": [{"branch": 3, "at": "q = (1/9, 0, 0)", "equivalent_wavevectors": 2, "frequency_cm-1": 37, "speed_km_per_s": 6.0, "lifetime_ps": 170, "percent_of_heat": 3.0}, {"branch": 2, "at": "q = (0, 0, 1/5)", "equivalent_wavevectors": 2, "frequency_cm-1": 30, "speed_km_per_s": 3.7, "lifetime_ps": 310, "percent_of_heat": 3.0}, {"branch": 3, "at": "q = (0, 1/7, 0)", "equivalent_wavevectors": 2, "frequency_cm-1": 54, "speed_km_per_s": 6.9, "lifetime_ps": 92, "percent_of_heat": 3.0}, {"branch": 2, "at": "q = (1/9, 0, 0)", "equivalent_wavevectors": 2, "frequency_cm-1": 21, "speed_km_per_s": 3.5, "lifetime_ps": 480, "percent_of_heat": 2.8}, {"branch": 2, "at": "q = (0, 1/7, 0)", "equivalent_wavevectors": 2, "frequency_cm-1": 29, "speed_km_per_s": 3.8, "lifetime_ps": 290, "percent_of_heat": 2.8}, {"branch": 1, "at": "q = (1/9, 1/7, 0)", "equivalent_wavevectors": 4, "frequency_cm-1": 35, "speed_km_per_s": 3.6, "lifetime_ps": 200, "percent_of_heat": 2.8}, {"branch": 3, "at": "q = (1/9, 1/7, 1/5)", "equivalent_wavevectors": 8, "frequency_cm-1": 81, "speed_km_per_s": 6.1, "lifetime_ps": 36, "percent_of_heat": 2.6}, {"branch": 2, "at": "q = (1/9, 1/7, 1/5)", "equivalent_wavevectors": 8, "frequency_cm-1": 46, "speed_km_per_s": 3.6, "lifetime_ps": 100, "percent_of_heat": 2.5}], "heat_capacity_weighted_anharmonic_linewidth_percent_of_frequency": 1.2, "cubic_forces_at_classical_thermal_displacements_percent_of_harmonic": 16, "four_phonon_percent_of_heat_carrying_phonons_scattering": 4, "tunnelling_percent_of_conductivity": 1}, "structure": {"cell": {"a": 5.98, "b": 6.229, "c": 8.556}, "sites": [["Zn", "4e", 0, 0.25, 0.6385], ["Ni", "4c", 0.25, 0.25, 0.25], ["Sn", "4a", 0, 0, 0], ["O", "8h", 0, 0.0183, 0.2373], ["O", "8i", 0.2336, 0.25, 0.0042]], "relaxed_in": "r²SCAN+U (U = 2.4 eV on Ni)", "starting_structure": "a calculated one from the Alexandria database"}, "ground_state": {"method": "r²SCAN+U", "program": "dft", "energy_above_hull_meV_per_atom": 7, "magnetic_order": "antiferromagnetic"}, "notes_on_the_results": {"notes": ["The conductivity would be 4% higher without four-phonon scattering, and unchanged in the relaxation-time approximation.", "Our own correction for the longest sound waves, which phono3py's mesh samples poorly, gives 17% of the conductivity.", "The grains' walls are taken to scatter every phonon. The conductivity in grains includes 0.31 W/(m K) of tunnelling, which was calculated again with the walls' scattering added to the modes' widths. The values by axis within one grain include tunnelling.", "By the fitted force constants, the lowest optical mode at Γ is 117 cm⁻¹, with 76% of its kinetic energy on Sn and 16% on Ni; and the lowest mode of the waves that double the cell, at q = (1/2, 0, 1/2), is 74 cm⁻¹, with 53% of its kinetic energy on Sn, 19% on Zn, 17% on O and 11% on Ni. A mode can be low because its atoms are heavy, so these shares needn't show which atom is held most loosely.", "A separate calculation of its harmonic spectrum, by frozen waves, found no imaginary mode at its own wavevectors.", "The remaining notes are on the crystal's structure and ground state.", "The crystal lies 7 meV per atom above another structure of this formula, one built by analogy with a form of ZnNiGeO₄, in space group P4_122."]}, "run_times": {"this_property": ["Drawing of randomly displaced supercells: 2 s on 4 vCPUs (Intel Xeon).", "r²SCAN+U single point, 54 runs (spin-polarised): from 20 s (84 atoms, 2×2×2 k-mesh) to 2.6 min (140 atoms, 12 k-points) on 16 vCPUs (AMD EPYC), summing to 56 min.", "PBEsol+U single point (28 atoms, 36 k-points, spin-polarised): 21 s on 4 vCPUs (AMD EPYC).", "PBEsol+U single point (28 atoms, 144 k-points, spin-polarised): 17 s on 16 vCPUs (AMD EPYC).", "PBEsol+U relaxation (28 atoms, 36 k-points, spin-polarised, 5 steps): 14 s on 16 vCPUs (AMD EPYC).", "PBEsol+U single point with band energies, 2 runs (28 atoms, 144 k-points, spin-polarised): 9 s (bands at 4 k-points) and 31 s (bands at 72 k-points) on 16 vCPUs (AMD EPYC).", "PBEsol+U DFPT permittivity and Born charges with their ground state (28 atoms, 72 k-points, further k-points of its own for the field's response, spin-polarised): 2.2 min on 16 vCPUs (AMD EPYC).", "phono3py and FourPhonon, phonon Boltzmann transport with three-phonon scattering and randomly sampled four-phonon processes, after a fit of force constants to given forces (14 atoms, 630 three-phonon q-points): 4.2 min on 16 vCPUs (AMD EPYC).", "Together these used 17 vCPU-hours."]}}